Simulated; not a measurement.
{"formula": "La3Ru8P8", "space_group": "P4/mmm", "property": "relaxed structure and formation energy", "method": {"name": "r²SCAN", "program": "dft", "known_error": "On compounds other than oxides and halides in our tests, it missed measured formation enthalpies by 0.06 eV per atom and volumes by 1.6% on average. Its competing phases and elements may have used any of our builds. Put on one zero, their energies agreed within 0.13 meV per atom in nine of ten, but about one magnetic run in fifty ended in another state."}, "notes": ["The hull is built from a list of measured and predicted phases of these elements, in the same method. Most of those were relaxed by a learned potential and then loosely by DFT, which in a few left the potential's cell as it was.", "In our tests the cohesive energies of 22 transition metals missed by 0.4 eV per atom on average, and a compound carries its elements' errors in proportion.", "The states at the Fermi level are averaged over about 0.1 eV.", "A label such as La1 counts that element's sites, in the structure's order.", "The formation energy is relative to double hcp La, hcp Ru and black P (measured enthalpies usually start from red P or else from white P, which lies higher).", "Our list of phases has no other structure of this formula, so none was compared."], "structure": {"cell": {"a": 5.679, "c": 10.854}, "sites": [["La", "1a", 0, 0, 0], ["La", "2e", 0, 0.5, 0.5], ["Ru", "8r", 0.251, 0.251, 0.2475], ["P", "2g", 0, 0, 0.3502], ["P", "2h", 0.5, 0.5, 0.3523], ["P", "4i", 0, 0.5, 0.1415]], "relaxed_in": "r²SCAN", "before_relaxation": {"source": "a calculated one from the Open Quantum Materials Database", "space_group": "P4/mmm", "cell": {"a": 5.731, "c": 10.434}, "sites": [["La", "1a", 0, 0, 0], ["La", "2e", 0, 0.5, 0.5], ["Ru", "8r", 0.2516, 0.2516, 0.241], ["P", "2g", 0, 0, 0.3487], ["P", "2h", 0.5, 0.5, 0.3533], ["P", "4i", 0, 0.5, 0.1282]]}}, "values": {"formation_energy_eV_per_atom": -1.011, "energy_above_hull_meV_per_atom": 34, "cohesive_energy_eV_per_atom": 5.71, "band_gap_eV": 0.0, "states_at_fermi_level_per_eV_per_atom": 0.38, "unenhanced_sommerfeld_coefficient_mJ_per_K2_per_mol_of_atoms": 0.91, "density_g_per_cm3": 6.99, "volume_Å3_per_atom": 18.43, "magnetic_order": "none", "dimensions_of_bonding": 3, "is_polar": false, "nearest_neighbours_Å": {"Ru–P": 2.3, "La–P": 3.23}, "neighbours": {"La1": "8 P at 3.23 Å and 8 Ru at 3.36 Å [distorted LaP₈ cube; 2 more P at 3.80 Å]", "La2": "8 P (4 at 3.26 and 4 at 3.27 Å), 8 Ru at 3.40 Å and 4 La at 4.02 Å [LaP₈ cube; 2 more P at 3.89 Å]", "Ru": "4 P (2 at 2.30 and 2 at 2.31 Å), 4 Ru (2 at 2.83 and 2 at 2.85 Å) and 3 La (1 at 3.36 and 2 at 3.40 Å) [RuP₄ tetrahedron, angles 104 to 121°]", "P1": "4 Ru at 2.30 Å and 4 La at 3.27 Å", "P2": "4 Ru at 2.30 Å and 4 La at 3.26 Å", "P3": "4 Ru at 2.31 Å and 2 La at 3.23 Å"}, "lowest_mixture_of_other_formulas": [{"formula": "LaRu2P2", "space_group": "I4/mmm", "share_of_atoms": 0.789, "formation_energy_eV_per_atom": -1.155, "structure_is_from": "the Materials Project"}, {"formula": "RuP", "space_group": "Pnma", "share_of_atoms": 0.21, "formation_energy_eV_per_atom": -0.631, "structure_is_from": "the Materials Project"}], "energy_above_that_mixture_meV_per_atom": 34}, "notes_on_the_results": {"notes": ["DFT reaches this structure both by itself and after a learned potential has taken the relaxation's first steps. No distortion of lower symmetry was looked for, except any that an order of spins or orbitals brings, so the crystal may be unstable against one.", "Through its 8 P, La1 shares edges with 4 La and 8 Ru, and corners with 16 Ru. Through its 8 P, La2 shares faces with 4 La, edges with 4 La and 8 Ru, and corners with 16 Ru. Through its 4 P, Ru shares edges with 3 La and 4 Ru, and corners with 6 La and 4 Ru (Ru–P–Ru 120 to 122°).", "No lower state came from starting with parallel spins."]}, "run_times": {"relaxation_and_ground_state": ["The learned potential PET-MAD, first guess at the structure, which DFT may not use (19 atoms): 11 s on 4 vCPUs (Intel Xeon).", "r²SCAN single point, 5 runs (19 atoms): from 12 s (100 k-points, light settings) to 45 s (32 k-points, spin-polarised) on 4 vCPUs (AMD EPYC), summing to 2.0 min.", "r²SCAN single point (19 atoms, 294 k-points): 13 s on 16 vCPUs (AMD EPYC).", "r²SCAN relaxation, 3 runs (19 atoms): from 10 s (75 k-points, 4 steps) to 17 s (128 k-points, 7 steps) on 16 vCPUs (AMD EPYC), summing to 38 s.", "r²SCAN single point with band energies (19 atoms, 128 k-points, bands at 72 k-points): 15 s on 16 vCPUs (Intel Xeon).", "Together these used 26 vCPU-minutes."]}}